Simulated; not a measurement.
{"formula": "MgCdS2", "space_group": "P-4m2", "property": "Pockels effect", "method": {"name": "r²SCAN perturbation theory for χ⁽²⁾, the Raman tensors, the Born charges and the vibrations at Γ, in a clamped cell at 0 K and at low optical frequency", "program": "The DFT code, with our own scripts for combining those by Veithen, Gonze and Ghosez's formula", "known_error": "In our tests on ten bulk crystals with gaps over 1.5 eV in r²SCAN, a main entry was typically 16% from the measured one and 0.6 to 1.3 times it, but three or four times off against films of AlN and GaN, and other entries were rougher."}, "notes": ["r is in Voigt's notation, with x, y and z along a, b and c. Symmetry gives the entries that aren't listed, and all change sign in the inverted crystal.", "Each largest value is over all polarisations of the light and directions of the field. The field's sense, which isn't given, is the one that makes r positive, and its parts' signs follow that.", "A field E changes the refractive index n by −n³rE/2.", "The remaining notes are on the crystal's structure and ground state.", "The gap in r²SCAN is typically 20 to 30% too narrow, by our tests."], "caution": "The crystal's structure or ground state is in some doubt; see the notes after the results.", "values": {"largest_r_pm_per_V": 2.01, "largest_n3r_pm_per_V": 19.3, "largest_n3r_over_the_permittivity_along_the_field_pm_per_V": 2.57, "of_the_largest_r": {"light_polarised": "at θ = 53° from z and φ = 0° from x", "field": "at θ = 59° from z and φ = 0° from x", "electrons_part_pm_per_V": 1.43, "ions_part_pm_per_V": 0.58, "clamped_permittivity_along_the_field": 7.51, "vibrations_that_give_most": [{"frequency_cm-1": 87, "part_pm_per_V": 0.65, "kinetic_energy": "38% on S, 32% on Mg and 30% on Cd"}, {"frequency_cm-1": 252, "part_pm_per_V": -0.23, "kinetic_energy": "84% on S and 14% on Cd"}]}, "r_pm_per_V": {"r51": 1.79, "r13": 1.63}, "electrons_parts_pm_per_V": {"r51": 1.25, "r13": 1.24}, "ions_parts_pm_per_V": {"r51": 0.54, "r13": 0.39}, "refractive_indices_for_light_polarised": {"across c": 2.128, "along c": 2.119}}, "structure": {"cell": {"a": 4.087, "c": 5.743}, "sites": [["Mg", "1a", 0, 0, 0], ["Cd", "1c", 0.5, 0.5, 0.5], ["S", "2g", 0, 0.5, 0.2367]], "relaxed_in": "r²SCAN", "starting_structure": "a calculated one from the Alexandria database"}, "ground_state": {"method": "r²SCAN", "program": "dft", "energy_above_hull_meV_per_atom": 17, "magnetic_order": "none"}, "notes_on_the_results": {"notes": ["The electrons' response keeps r²SCAN's own gap, which is about 2.6 eV on its k-mesh, though a mesh can miss the band edges. The cell is clamped, as above its acoustic resonances, so the part that a piezoelectric strain adds is left out.", "The product n³r is largest for about the same light and field as r.", "The ratio of n³r to the clamped permittivity along the field is largest for about the same light and field as r.", "The remaining notes are on the crystal's structure and ground state.", "Learned potentials relaxed some other structures of this formula and put them higher, and DFT didn't calculate them, so one may still be lower."]}, "run_times": {"this_property": ["r²SCAN DFPT Raman tensors and χ⁽²⁾ with their ground state (4 atoms, 144 k-points, 700-point k-mesh for the density and further k-points of its own for the field's response): 31 s on 16 vCPUs (AMD EPYC).", "r²SCAN DFPT Γ-point phonons, permittivity and Born charges with their ground state (4 atoms, 150 k-points, further k-points of its own for the field's response): 4 s on one H100 GPU.", "Together these used 8.3 vCPU-minutes and 4 s of an H100."]}}